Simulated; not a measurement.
{"formula": "LaZn2GaAl", "space_group": "Imm2", "property": "surface energy and work function", "of": {"face": "(0 0 1)", "terminations": ["La, with Ga at 1.19 Å beneath it as cut", "Zn, with ZnAl at 1.42 Å beneath it as cut"]}, "method": {"name": "r²SCAN on a slab", "program": "dft", "known_error": "In our r²SCAN tests, work functions were 0.2 eV too low on average and up to 0.7 (37 faces of 16 crystals), and five elements' mean surface energies within 21% of measurement; compounds' are untested."}, "notes": ["The surface stress is rough: in our test on one face of a metal, it went from 0.8 to 1.9 N/m with the mesh and the thickness.", "The cut breaks 33.2 La–Zn (3.28 to 3.46 Å), 11.1 La–Al (3.45 Å) and 5.5 Zn–Ga (2.49 Å) bonds per nm², for the two new faces together.", "The slab's two sides differ, so its energy and stress are their means, and any pair of numbers is in the order of the terminations.", "The slab is bare and stoichiometric. A learned potential (PET-OMat) chose its cut and starting positions, from which r²SCAN relaxed it, with its middle held. A reconstruction may have been missed, and no other thickness was tried."], "structure": {"cell": {"a": 4.245, "b": 4.258, "c": 10.859}, "sites": [["La", "2a", 0, 0, 0], ["Zn", "2a", 0, 0, 0.3799], ["Zn", "2b", 0, 0.5, 0.7489], ["Ga", "2a", 0, 0, 0.6095], ["Al", "2b", 0, 0.5, 0.2498]], "relaxed_in": "r²SCAN", "starting_structure": "a calculated one from the Alexandria database", "slab": {"atoms": 15, "thickness_A": 16.3, "surface_cell": {"a": 4.24, "b": 4.26, "gamma": 90.0}}}, "values": {"mean_surface_energy_J_per_m2": 1.37, "work_function_eV": [2.33, 4.05], "mean_tensile_surface_stress_averaged_over_directions_N_per_m": 0.2, "outer_atoms_move_out_from_slab_middle_A": [{"La": -0.29}, {"Zn": -0.1}]}, "ground_state": {"method": "r²SCAN", "program": "dft", "energy_above_hull_meV_per_atom": 6, "magnetic_order": "none"}, "notes_on_the_results": {"notes": ["Another cut of this face gives 1.52 J/m², as the mean of its two sides."]}, "run_times": {"this_property": ["The learned potential PET-OMat, first guess at the structure, which DFT may not use (5 atoms): 8 s on 4 vCPUs (AMD EPYC).", "The learned potential PET-OMat, screening and relaxations of candidate slabs, 3 runs (at most 112 atoms): from 40 s (1 face) to 2.2 min (12 faces) on 16 vCPUs (AMD EPYC), summing to 3.8 min.", "r²SCAN relaxation in a fixed cell, 5 runs (cell with vacuum): from 32 s (15 atoms, 81 k-points, 5 steps) to 2.9 min (40 atoms, 36 k-points, 5 steps) on 16 vCPUs (Intel Xeon), summing to 7.0 min.", "r²SCAN single point, 8 runs: from 28 s (5 atoms, 2,873 k-points) to 2.2 min (30 atoms, 81 k-points, cell with vacuum) on 16 vCPUs (Intel Xeon), summing to 9.2 min.", "r²SCAN single point, 2 runs (5 atoms): 2.1 min (2,028 k-points) and 2.5 min (2,025 k-points) on 4 vCPUs (Intel Xeon).", "Together these used 5.7 vCPU-hours.", "These runs were for 5 cuts of its faces together."]}}